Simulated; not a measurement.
{"formula": "NbRu3", "space_group": "Pm-3m", "property": "vacancy", "of": {"defect": "Ru vacancy", "charge": 0}, "method": {"name": "r²SCAN supercell, relaxed in a fixed cell", "program": "dft", "known_error": "In 25 pure metals the vacancy's energy was 0.3 eV from the measured one on average and up to 1.1 eV off; no alloy or metallic compound was checked, and of magnetic compounds only two oxides, whose O vacancies were 0.3 and 0.9 eV too high."}, "notes": ["It is in a supercell of 48 atoms that repeats every 9.5 Å."], "caution": "Some of these results are doubtful; see the notes after them.", "values": {"formation_energy_with_its_atom_put_in_its_element_eV": 2.37, "the_same_with_no_atom_moved_eV": 2.42, "element_as": "hcp Ru (space group P6_3/mmc)", "change_of_net_moment_muB": 0.0}, "structure": {"cell": {"a": 3.872}, "sites": [["Nb", "1a", 0, 0, 0], ["Ru", "3c", 0, 0.5, 0.5]], "relaxed_in": "r²SCAN", "starting_structure": "a calculated one from the Materials Project"}, "ground_state": {"method": "r²SCAN", "program": "dft", "energy_above_hull_meV_per_atom": 25, "magnetic_order": "none"}, "notes_on_the_results": {"notes": ["Relaxing moves the nearest atoms: 4 Nb by 0.02 Å inwards on average; 8 Ru by under 0.01 Å on average.", "A learned potential (PET-OMat) gave DFT its first guess, and found no other low minimum by pushing the atoms around this vacancy.", "The crystal lies above a mixture that has elemental Ru, so Ru's chemical potential in it may be above the element's, which would raise the energy by as much."]}, "run_times": {"this_property": ["The learned potential PET-OMat, relaxations of a supercell with a vacancy (47 atoms, 1 defect position): 31 s on 16 vCPUs (AMD EPYC).", "r²SCAN relaxation in a fixed cell, 2 runs (3×3×3 k-mesh): 2.3 min (47 atoms, 5 steps) and 3.0 min (48 atoms, 4 steps) on 16 vCPUs.", "r²SCAN single point, 4 runs (47 atoms): from 27 s (3×3×3 k-mesh) to 5.5 min (6×6×6 k-mesh) on 16 vCPUs (AMD EPYC), summing to 10 min.", "r²SCAN single point, 2 runs (4 atoms): 5 s (324 k-points) and 30 s (2,592 k-points) on 4 vCPUs (Intel Xeon).", "Together these used 4.3 vCPU-hours.", "Its runs, timed or not, include those on the perfect crystal, but not any shared ones behind its element's energy."]}}